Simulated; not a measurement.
{"formula": "MnAu5Bi", "space_group": "P4/mmm", "property": "relaxed structure and formation energy", "method": {"name": "r²SCAN", "program": "dft", "known_error": "On magnetic metals in our tests, it missed measured formation enthalpies by 0.08 eV per atom and volumes by 2% on average. Its competing phases and elements may have used any of our builds. Put on one zero, their energies agreed within 0.13 meV per atom in nine of ten, but about one magnetic run in fifty ended in another state."}, "notes": ["A learned potential took the relaxation's first steps, and DFT finished it. No distortion of lower symmetry was looked for, except any that an order of spins or orbitals brings, so the crystal may be unstable against one.", "The values with spin–orbit coupling rest on a further run, with no atom moved and the spins started along c. All the others leave it out.", "The hull is built from a list of measured and predicted phases of these elements, in the same method. Most of those were relaxed by a learned potential and then loosely by DFT, which in a few left the potential's cell as it was.", "In our tests the cohesive energies of 22 transition metals missed by 0.4 eV per atom on average, and a compound carries its elements' errors in proportion.", "Without spin–orbit coupling, which lowers free atoms of Tl, Pb, Bi and Po, the cohesive energy is too high.", "The states at the Fermi level are averaged over about 0.1 eV.", "A label such as Au1 counts that element's sites, in the structure's order.", "The formation energy is relative to antiferromagnetic δ-Mn (lower in r²SCAN than its usual form), fcc Au and rhombohedral Bi.", "Our list of phases has no other structure of this formula, so none was compared.", "r²SCAN can give a metal moments that are too large, or that the real one lacks, and can choose the wrong order."], "values": {"formation_energy_eV_per_atom": -0.069, "energy_above_hull_meV_per_atom": 77, "cohesive_energy_eV_per_atom": 3.3, "band_gap_eV": 0.0, "states_at_fermi_level_per_eV_per_atom": 0.35, "unenhanced_sommerfeld_coefficient_mJ_per_K2_per_mol_of_atoms": 0.83, "density_g_per_cm3": 14.7, "volume_Å3_per_atom": 20.16, "magnetic_order": "antiferromagnetic", "kind_of_order_is_decided_in_this_method": true, "net_moment_μB_per_formula_unit": 0.0, "formation_energy_with_spin_orbit_eV_per_atom": -0.06, "band_gap_with_spin_orbit_eV": 0.0, "states_at_fermi_level_with_spin_orbit_per_eV_per_atom": 0.32, "dimensions_of_bonding": 3, "is_polar": false, "nearest_neighbours_Å": {"Au–Au": 2.85, "Mn–Au": 2.85, "Au–Bi": 3.04}, "neighbours": {"Mn": "12 Au (4 at 2.85 and 8 at 2.89 Å) [cuboctahedron]", "Au1": "4 Mn at 2.85 Å and 8 Au at 2.89 Å [cuboctahedron]", "Au2": "6 Au (4 at 2.85 and 2 at 2.89 Å), 2 Mn at 2.89 Å and 2 Bi at 3.04 Å", "Bi": "8 Au at 3.04 Å"}, "lowest_mixture_of_other_formulas": [{"formula": "MnAu4", "space_group": "I4/m", "share_of_atoms": 0.714, "formation_energy_eV_per_atom": -0.199, "structure_is_from": "the Materials Project"}, {"formula": "AuBi", "space_group": "P6_3/mmc", "share_of_atoms": 0.286, "formation_energy_eV_per_atom": -0.012, "structure_is_from": "Alexandria"}], "energy_above_that_mixture_meV_per_atom": 77}, "structure": {"cell": {"a": 4.025, "c": 8.711}, "sites": [["Mn", "1a", 0, 0, 0], ["Au", "1c", 0.5, 0.5, 0], ["Au", "4i", 0, 0.5, 0.2378], ["Bi", "1d", 0.5, 0.5, 0.5]], "relaxed_in": "r²SCAN", "before_relaxation": {"source": "a calculated one from the Alexandria database", "space_group": "P4/mmm", "cell": {"a": 4.085, "c": 8.67}, "sites": [["Mn", "1a", 0, 0, 0], ["Au", "1c", 0.5, 0.5, 0], ["Au", "4i", 0, 0.5, 0.2374], ["Bi", "1d", 0.5, 0.5, 0.5]]}}, "run_times": {"relaxation_and_ground_state": ["The learned potential PET-OMat, first guess at the structure, which DFT may not use (7 atoms): 11 s on 4 vCPUs (AMD EPYC).", "r²SCAN single point, 8 runs (spin-polarised): from 9 s (7 atoms, 64 k-points) to 38 s (7 atoms, 576 k-points) on 4 vCPUs (AMD EPYC), summing to 3.4 min.", "r²SCAN single point, 3 runs (14 atoms, spin-polarised): from 10 s (128 k-points, light settings) to 27 s (288 k-points) on 16 vCPUs (AMD EPYC), summing to 49 s.", "r²SCAN relaxation, 3 runs (spin-polarised): from 10 s (7 atoms, 294 k-points, 4 steps) to 41 s (14 atoms, 288 k-points, 5 steps) on 16 vCPUs (AMD EPYC), summing to 66 s.", "r²SCAN single point (14 atoms, 288 k-points, spin-polarised): 1.9 min on 16 vCPUs (AMD EPYC).", "r²SCAN relaxation (14 atoms, 288 k-points, spin-polarised, 6 steps): 7.6 min on 16 vCPUs (AMD EPYC).", "r²SCAN single point with band energies (14 atoms, 288 k-points, bands at 154 k-points, spin-polarised): 54 s on 16 vCPUs (AMD EPYC).", "r²SCAN single point with density of states (14 atoms, 64 k-points, 512-point k-mesh for the density of states, spin-polarised): 27 s on 16 vCPUs (AMD EPYC).", "r²SCAN+SOC single point with density of states (14 atoms, 64 k-points, 512-point k-mesh for the density of states): 79 s on 16 vCPUs (AMD EPYC).", "Together these used 4.0 vCPU-hours."]}}